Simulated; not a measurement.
{"formula": "V4O7F5", "space_group": "P1", "property": "altermagnetism and spin splitting", "method": {"name": "r²SCAN+U (U = 1 eV on V)", "program": "dft", "known_error": "Its classing of a given order agreed with a second analysis for all 137 antiferromagnets in our tests, so it is as sure as the calculated order and structure."}, "notes": ["The remaining notes are on the crystal's structure and ground state.", "r²SCAN+U can choose the wrong magnetic order, or give one to a crystal that really has none.", "A U can give moments to a compound with one d electron that really has none, as it does the metal SrVO₃, and VO₂, whose ions really pair."], "caution": "The crystal's structure or ground state is in some doubt; see the notes after the results.", "values": {"is_altermagnet": false, "largest_spin_moment_within_a_sphere_μB": 0.7}, "structure": {"cell": {"a": 5.091, "b": 5.256, "c": 8.729, "alpha": 73.72, "beta": 89.47, "gamma": 61.03}, "sites": [["V", "1a", 0, 0, 0], ["V", "1a", 0.1952, 0.4976, 0.7478], ["V", "1a", 0.5177, 0.9959, 0.5021], ["V", "1a", 0.771, 0.4743, 0.2517], ["O", "1a", 0.047, 0.6886, 0.873], ["O", "1a", 0.0916, 0.1857, 0.8403], ["O", "1a", 0.4696, 0.18, 0.6319], ["O", "1a", 0.5851, 0.1933, 0.3425], ["O", "1a", 0.9164, 0.6867, 0.1732], ["O", "1a", 0.9252, 0.6857, 0.5861], ["O", "1a", 0.9575, 0.1927, 0.1254], ["F", "1a", 0.0856, 0.1818, 0.4356], ["F", "1a", 0.4104, 0.6896, 0.0861], ["F", "1a", 0.4362, 0.6675, 0.6795], ["F", "1a", 0.5273, 0.6989, 0.3853], ["F", "1a", 0.5924, 0.1772, 0.9278]], "relaxed_in": "r²SCAN+U (U = 1 eV on V)", "starting_structure": "a calculated one from the Materials Project"}, "ground_state": {"method": "r²SCAN+U", "program": "dft", "energy_above_hull_meV_per_atom": 17, "magnetic_order": "antiferromagnetic"}, "notes_on_the_results": {"notes": ["In the calculated order, spins are opposed in all of the V4–V4 pairs at 5.09 Å and in half at 5.26 Å. An element's sites are numbered as they come in the structure. The real crystal's pattern can be another.", "It isn't an altermagnet, since a translation takes one spin's atoms to the other's, which makes the two spins' bands the same at every k-point. None of the orders that were searched is one.", "The remaining notes are on the crystal's structure and ground state.", "Another structure of this formula, one from the Materials Project in space group P1 too but with its atoms arranged differently, lies 6 meV per atom below the crystal."]}}